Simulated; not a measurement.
{"formula": "CdAsP", "space_group": "I2_12_12_1", "property": "relaxed structure and formation energy", "method": {"name": "r²SCAN", "program": "dft", "known_error": "On compounds other than oxides and halides in our tests, it missed measured formation enthalpies by 0.06 eV per atom and volumes by 1.6% on average."}, "notes": ["A learned potential took the relaxation's first steps, and DFT finished it. No distortion of lower symmetry was looked for, except any that an order of spins or orbitals brings, so the crystal may be unstable against one.", "The hull is built from a list of measured and predicted phases of these elements, in the same method. Most of those were relaxed by a learned potential and then loosely by DFT, which in a few left the potential's cell as it was.", "Our list of phases has no other structure of this formula, so none was compared.", "The relaxed crystal is itself among the listed phases, one from the Materials Project."], "structure": {"cell": {"a": 4.597, "b": 7.63, "c": 8.164}, "sites": [["Cd", "4a", 0.1348, 0, 0.25], ["As", "4b", 0.25, 0.5581, 0], ["P", "4c", 0, 0.25, 0.6715]], "relaxed_in": "r²SCAN", "before_relaxation": {"source": "a calculated one from the Materials Project", "space_group": "I2_12_12_1", "cell": {"a": 4.642, "b": 7.865, "c": 8.123}, "sites": [["Cd", "4a", 0.1394, 0, 0.25], ["As", "4b", 0.25, 0.5643, 0], ["P", "4c", 0, 0.25, 0.6763]]}}, "values": {"formation_energy_eV_per_atom": -0.146, "energy_above_hull_meV_per_atom": 30, "cohesive_energy_eV_per_atom": 2.59, "band_gap_eV": 0.82, "gap_is_direct": false, "least_direct_gap_eV": 1.43, "density_g_per_cm3": 5.06, "volume_Å3_per_atom": 23.86, "magnetic_order": "none", "dimensions_of_bonding": 3, "is_polar": false, "nearest_neighbours_Å": {"As–P": 2.33, "Cd–P": 2.62}, "neighbours": {"Cd": "2 P at 2.62 Å and 2 As at 2.74 Å [CdP₂As₂, with angles of 97, 99, 100 and 136°; 2 more As at 3.52 Å]", "As": "2 P at 2.33 Å (102° apart) and 2 Cd at 2.74 Å", "P": "2 As at 2.33 Å (106° apart) and 2 Cd at 2.62 Å"}, "lowest_mixture_of_other_formulas": [{"formula": "CdAs2", "space_group": "I4_122", "share_of_atoms": 0.5, "formation_energy_eV_per_atom": -0.149, "structure_is_from": "the Materials Project"}, {"formula": "CdP2", "space_group": "P4_12_12", "share_of_atoms": 0.5, "formation_energy_eV_per_atom": -0.203, "structure_is_from": "the Materials Project"}], "energy_above_that_mixture_meV_per_atom": 30}, "notes_on_the_results": {"notes": ["The formation energy is relative to hcp Cd, black As (not its usual form) and black P (measured enthalpies start from red P or else from white P, which lies higher).", "No moments survive from a start with parallel spins.", "The band gap is indirect, from the zone-boundary point k = (0, 0, 1) to Γ. The least direct gap lies at the zone-boundary point k = (0, 0, 1). Here k is in the reciprocal axes of the conventional cell.", "At its size, the gap in r²SCAN is typically 20 to 40% too narrow, by our tests, and can be under half the real one."]}, "run_times": {"relaxation_and_ground_state": ["The learned potential PET-MAD, first guess at the structure, which DFT may not use (6 atoms): 18 s on 4 vCPUs (AMD EPYC).", "r²SCAN single point, 3 runs (6 atoms): from 9 s (288 k-points) to 18 s (75 k-points, spin-polarised) on 4 vCPUs (AMD EPYC), summing to 39 s.", "r²SCAN relaxation (6 atoms, 144 k-points, 4 steps): 23 s on 4 vCPUs (AMD EPYC).", "r²SCAN single point with band energies, 2 runs (6 atoms, 160 k-points): 8 s (bands at 15 k-points) and 19 s (bands at 136 k-points) on 4 vCPUs (AMD EPYC).", "Together these used 7.1 vCPU-minutes."]}}